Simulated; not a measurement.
{"formula": "Y2RuZn2", "space_group": "C2/m", "property": "optical response and colour of a metal", "method": {"name": "r²SCAN", "program": "dft", "known_error": "In our tests on 21 metals, its reflectance near 633 nm missed the measured one by 4 percentage points in the median, but by 19 to 28 in copper, TiN and AuAl₂, and in an earlier test by 38 in VN."}, "notes": ["The spectrum is that of independent particles, without local fields or spin–orbit coupling. The free electrons' damping isn't calculated, but taken as 0.1 eV. The transitions between bands are smeared by 0.1 eV, and their lifetimes, which would smooth peaks and dips, are left out.", "A reflectance is a flat surface's at normal incidence, and the colour is that of its mirror reflection in daylight. They and ε are means over polarisations. The film is free-standing and has that mean ε, and the sunlight is AM1.5G. The sphere is far smaller than the wavelength, and a value for a range is a mean over photon energy.", "The lowest plasmon is taken as the first energy at which ε₁ rises through zero with an ε₂ under 2, or under 5 if that zero is sharp. The strongest peak of energy loss can lie far higher. Over 8 eV ε₁ often grazes zero, so the plasmon can be many eV wide, and another zero could have counted. Its energy hasn't been tested against measurement."], "values": {"unscreened_plasma_energy_of_free_electrons_eV": 3.2, "least_unscreened_plasma_energy_over_polarisations_eV": 2.66, "polarisation_of_plasmon_and_onset": "in the direction in which the crystal conducts best", "lowest_plasmon_eV": 13.27, "interband_onset_eV": null, "reflectance_percent": {"450 nm": 54, "550 nm": 55, "633 nm": 58, "650 nm": 59}, "permittivity_at_633_nm": {"ε1": -4.5, "ε2": 19}, "interband_ε2": {"0.5 eV": 80, "0.75 eV": 52, "1 eV": 40, "1.25 eV": 27, "1.5 eV": 24, "2 eV": 18, "3 eV": 12, "5 eV": 4.9}, "plasmonic_quality_−ε1/ε2_at_633_nm": 0.24, "colour_CIELAB": {"L*": 79, "a*": 2, "b*": 1, "C*": 2}, "sunlight_absorbed_by_an_opaque_piece_percent": 39, "daylight_through_a_10_nm_film_percent": 26, "width_of_hyperbolic_range_eV": 0.0, "absorption_of_a_small_sphere_in_water_um2_per_um3": {"400 to 700 nm": 18, "700 to 1350 nm": 5.3}, "mean_interband_ε2_from_800_to_2500_nm": 41}, "structure": {"cell": {"a": 10.412, "b": 3.953, "c": 10.973, "beta": 111.62}, "sites": [["Y", "4i", 0.0037, 0, 0.3365], ["Y", "4i", 0.1973, 0, 0.1281], ["Ru", "4i", 0.3004, 0, 0.6829], ["Zn", "4i", 0.3313, 0, 0.4493], ["Zn", "4i", 0.4784, 0, 0.108]], "relaxed_in": "r²SCAN", "starting_structure": "a calculated one from the Alexandria database"}, "ground_state": {"method": "r²SCAN", "program": "dft", "energy_above_hull_meV_per_atom": 43, "magnetic_order": "none"}, "notes_on_the_results": {"notes": ["The free electrons' plasma energy is 3.20 eV (3.9 along b, 2.9 at 27° from a and 2.7 at 49° from c). The plasmon is given for light polarised in the direction in which the crystal conducts best. With the transitions between bands, the lowest plasmon lies at 13.27 eV, where that polarisation's ε₁ rises through zero and ε₂, with the free electrons' part, is 0.74.", "For light polarised in the direction in which the crystal conducts best, the ε₂ of the transitions between bands is already over 1 at 0.3 eV, the lowest energy that is looked at, so no onset is given. A clear window, in which it stays under 1 just above the plasmon, is looked for only where the plasmon lies under 5 eV.", "At 633 nm, depending on the polarisation, the reflectance runs from 55 to 61%, a contrast of 5 points by the unrounded values.", "The absorption of a small sphere of it in water has no strong, clear peak between 0.5 and 5 eV, but rises to 89 μm² per μm³ by 5 eV. The sphere's plasmon needs ε₁ near −3.5 and a small ε₂.", "From 5.20 eV to 5.84 eV, ε₁ is negative for one polarisation and positive for another, and that is the widest of several such stretches. But to count as hyperbolic it has to be larger in size than ε₂ in both, and no such range is 0.05 eV wide. Within that stretch it comes nearest at 5.68 eV, where ε is −1.6 + 5.0i at 23° from a and 0.72 + 5.1i at 45° from c."]}, "run_times": {"this_property": ["r²SCAN single point with independent-particle optics (10 atoms, 288 k-points, 144-point k-mesh for the optics, 155 bands, k·p interpolation between the k-points): 37 s on 16 vCPUs (AMD EPYC)."]}}